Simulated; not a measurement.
{"formula": "SrAlSb2", "space_group": "C2/c", "property": "Bader charges", "method": {"name": "r²SCAN+rVV10, with Bader's analysis of the density", "program": "our DFT code", "known_error": "In our tests on over 100 crystals, our DFT code's and VASP's mean charges of an element differed by 0.01 e in the median, and by about 0.3 e at most, in perchlorates, where our DFT code's match a calculation with all the electrons."}, "notes": ["Sites are numbered by element in the order of the structure's list, and are given only where an element's atoms differ by 0.05 e or more.", "A Bader charge is not an oxidation state: in a salt it's usually smaller, and in an alloy it also counts how the atoms share the space.", "Our own script averages the atoms' charges, and gives any maximum of the density on a bond between two like atoms of a non-metal or metalloid to those atoms.", "The values leave out spin–orbit coupling.", "The remaining notes are on the crystal's structure and ground state.", "Without spin–orbit coupling, a narrow gap in r²SCAN+rVV10 of a compound of Sb, Te, Hg or Tl can be too wide as well as too narrow."], "values": {"mean_charges_e": {"Sr": 1.43, "Al": 1.7, "Sb": -1.56}, "charges_of_unlike_sites_e": {"Al1": 1.76, "Al2": 1.64, "Sb1": -1.76, "Sb2": -1.86, "Sb3": -1.33, "Sb4": -1.29, "Sb5": -1.83}, "mean_basin_volumes_Å3": {"Sr": 22.9, "Al": 10.6, "Sb": 47.9}}, "structure": {"cell": {"a": 11.101, "b": 12.896, "c": 15.369, "beta": 109.96}, "sites": [["Sr", "8f", 0.0262, 0.2067, 0.3825], ["Sr", "8f", 0.2056, 0.4613, 0.1311], ["Al", "8f", 0.0616, 0.1551, 0.6455], ["Al", "8f", 0.1752, 0.4088, 0.8338], ["Sb", "4e", 0, 0.4433, 0.25], ["Sb", "4e", 0, 0.9794, 0.25], ["Sb", "8f", 0.119, 0.2881, 0.9587], ["Sb", "8f", 0.138, 0.0269, 0.5377], ["Sb", "8f", 0.2444, 0.292, 0.7155]], "relaxed_in": "r²SCAN+rVV10", "starting_structure": "a calculated one from the Alexandria database"}, "ground_state": {"method": "r²SCAN+rVV10", "program": "our DFT code", "energy_above_hull_meV_per_atom": 102, "magnetic_order": "none"}, "run_times": {"this_property": ["Our DFT code, r²SCAN+rVV10 single point with Bader charges (32 atoms, 45 k-points): 92 s on 16 vCPUs (Intel Xeon)."]}}